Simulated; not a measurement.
{"formula": "La4PdCu", "space_group": "P4/mcc", "property": "plasma frequency and Fermi velocity", "method": {"name": "r²SCAN", "program": "The DFT code and BoltzTraP2 26.3.1", "known_error": "In our tests on 28 metals, its plasma frequencies missed the measured ones by 13% in the median and were mostly too high, most of all in the magnets Fe and FeSn, at 1.7 and 2.6 times the measured."}, "notes": ["BoltzTraP2 interpolated the bands from 750 irreducible k-points. The sums over the Fermi surface are at 300 K, without spin–orbit coupling. The plasma frequency is Drude's, unscreened. All electrons are taken to have one mean free path λ, which isn't calculated. Correlations that make electrons heavier are left out.", "These are the figures of the magnetic order that is given, and can change much with that order."], "caution": "The crystal's structure or ground state is in some doubt; see the notes after the results.", "values": {"plasma_frequency_eV": 2.48, "rms_fermi_velocity_1e5_m_per_s": 2.81, "resistivity_times_mean_free_path_1e-16_ohm_m2": 24.1, "lowest_plasma_frequency_eV": 2.19, "highest_plasma_frequency_eV": 2.97, "resistivity_times_mean_free_path_along_best_axis_1e-16_ohm_m2": 17.6, "resistivity_times_mean_free_path_along_worst_axis_1e-16_ohm_m2": 29.6}, "structure": {"cell": {"a": 7.321, "c": 6.52}, "sites": [["La", "8m", 0.177, 0.3232, 0], ["Pd", "2a", 0, 0, 0.25], ["Cu", "2c", 0.5, 0.5, 0.25]], "relaxed_in": "r²SCAN", "starting_structure": "a calculated one from the Alexandria database"}, "ground_state": {"method": "r²SCAN", "program": "dft", "energy_above_hull_meV_per_atom": 59, "magnetic_order": "antiferromagnetic"}, "notes_on_the_results": {"notes": ["The plasma frequency is 2.19 eV in the ab plane and 2.97 along c, with a root mean square of 2.48. On their own k-mesh, these sums have 0.87 states per eV and atom at the Fermi level.", "The resistivity times λ is 29.6 × 10⁻¹⁶ Ω m² in the ab plane and 17.6 along c, with a harmonic mean of 24.1.", "The remaining notes are on the crystal's structure and ground state.", "DFT often gives a metal weak moments that the real one lacks, so this one's may not be real."]}, "run_times": {"this_property": ["r²SCAN single point with band energies, 8 runs (12 atoms, 250 k-points, spin-polarised): from 77 s (bands at 54 k-points) to 2.9 min (bands at 320 k-points) on 16 vCPUs (Intel Xeon), summing to 16 min.", "BoltzTraP2, band interpolation and Boltzmann transport, 4 runs (12 atoms): from 4 s (22 bands, 112 irreducible k-points) to 6 s (22 bands, 750 irreducible k-points) on 4 vCPUs (AMD EPYC), summing to 20 s.", "Together these used 4.3 vCPU-hours."]}}